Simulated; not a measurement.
{"step": "Mo((CH3)3CN)2(N(CH3)2)2* → Mo(CH3C(CH2)(CH3)N)((CH3)3CN)(N(CH3)2)2* + H*", "covered_by": "O*, 13 in the cell, or 7.8 a nm²", "face": "Mo(321)", "about": "Part of a network of reactions for the thermal atomic layer deposition of Mo on itself. The slab was cut from the crystal at rev-vdW-DF2's lattice (a = 3.149 Å), and is 8.2 Å thick, with its lowest 45% of atoms held. It has narrow (110) terraces, between close-packed steps. In rev-vdW-DF2's tests of this slab with Cl, CO and an adatom, a finer k-mesh than the energies' moved an energy of adsorption by up to 0.02 eV (0.9%), a wider cell (where the site was the same) by 0.010 eV (0.5%), and more held layers by 0.007 eV (0.4%), where the percentages are of those energies' mean size.", "method": "Plane-wave PAW DFT in our DFT code. rev-vdW-DF2 made the structures and vibrations, from starts that learned potentials proposed, and r²SCAN+rVV10, optB88-vdW and RPBE are single points on those structures. optB88-vdW is close kin to rev-vdW-DF2, so their agreement shows little. RPBE has no dispersion, so it binds large fragments too weakly, to the slab and to each other. A star marks what is adsorbed. Energies are electronic, with no zero-point energy unless they say so. PET-MAD ran with D3 dispersion. The slab is Mo99, with its lowest 45 atoms held, in a cell of 1.67 nm² by 27.5 Å, with a dipole correction. Its k-mesh is 2×2 shifted for structures and 2×2 shifted for energies, which are extrapolated from a Gaussian smearing of 0.2 eV. Each energy had a search for lower electronic states. rev-vdW-DF2's also tested for a magnet, and the other methods have spin only where it found one. In a bond or a structure the slab's atoms are marked (s) and the layer's (l), and z is from the slab's highest atom under the layer alone. Atoms count as bonded within 1.22 times the sum of their covalent radii plus 0.1 Å, and hollows of different stacking aren't told apart. Wavenumbers are with the slab held still, so by the reduced mass the stretch of a bond to one of its atoms is too low, by up to about half where that atom is much the lighter. The layer is held still too, so the stretch of a heavy atom's bond to one of its light atoms can be several times too low. The layer's copies are spectators, and whatever the equation names is added to them. Every structure has that same count, which stay whole on the slab but are arranged anew, and its energy is taken against the layer alone, as its own search arranged it, which needn't be the lowest way. What is added can squeeze the spectators into the rest of a small cell, which can cost more than on a wide face at this coverage. Only a metal atom that is added, bare or in a complex, may bond to spectators, and not if one of its ligands is their like. Any other bond to one counts as another species, and so as another step. Whether such a layer would form, or last at a process's temperature, isn't tested here. Each reactant and product is at its lowest found, in a cell of its own with the whole layer. But Mo((CH3)3CN)2(N(CH3)2)2* was sought by landing the free molecule, so a lower form may lie behind a barrier. A path may pass through such a form, and the values still count from the given one.", "the_layer_alone_in_rev-vdW-DF2": {"copies_by_their_bonds": {"O to 3 Mo": 13}}, "search": "The learned potential PET-MAD began 18 scans and 40 guesses with the bonds half made, tried tops in 96 further arrangements of the spectators, and refined the lowest. A further search put DFT's top on the clean face among the spectators. DFT tried only the lowest few paths, and a lower one may exist. Moves between sites, of the spectators too, are taken to be faster than the step.", "known_errors": ["Against 15 barriers of small molecules on Ru, Rh, Ir and NiAl, derived from measurements (three are those of functionals that match molecular beams, one of them RPBE), the mean absolute error was 0.41 eV (46% of the mean size) in rev-vdW-DF2, 0.50 (55%) in r²SCAN+rVV10, 0.35 (39%) in optB88-vdW and 0.16 (18%) in RPBE. On average rev-vdW-DF2 put the 7 from the gas 0.56 eV (77%) too low, the 5 splittings on the surface 0.29 eV (31%) too low and the 3 recombinations 0.28 eV (22%) too high. In rev-vdW-DF2, 29 differences between them of over 0.2 eV (0.87 on average) were 58% off, and 86% had the right sign. So rev-vdW-DF2 missed our pass mark (0.2 eV and 25%, with differences under 50% off and 85% right in sign). RPBE met it. Trends between faces are barely tested. No measured case had a halogen, a precursor or a large ligand, or was on Mo or a silicide.", "In all 26 whole reactions that were checked against tabulated enthalpies (of metal halides, carbonyls and RuO₄), all four methods put the way from the gaseous precursor to the film too far uphill, by a mean 1.6 to 1.9 eV a molecule (47% to 57% of the mean size). Their spread doesn't show this error, and how it's shared among the steps is unknown.", "That check is of clean faces. Among spectators only two values were checked, water's binding among O on Ru and CO's barrier to burning among O on Rh (with 0.44 of a layer, against the measured 0.5), and the mean absolute error was 0.18 eV (20% of the mean size) in rev-vdW-DF2, 0.33 (37%) in r²SCAN+rVV10, 0.18 (21%) in optB88-vdW and 0.27 (30%) in RPBE. These are too few for a pass.", "A lower arrangement may exist. A fragment that is no step's reactant has seldom had such a start.", "Of 161 random states and tops on covered faces, a search twice as long from another seed found one lower by over 0.1 eV for 29 (18%), by 1.12 eV at most, and only a higher one for 25. It found one for 1 of the 2 that had none.", "In 14 random cases with no spin in the narrower cells, VASP's r²SCAN+rVV10 gave the saddles' heights over their two ends within 0.008 eV of this program's on average (1.0% of their mean size), and 0.04 eV at worst."], "outcome": "The top is a saddle that was converged on DFT's forces, with a negative curvature along its mode. DFT relaxations from its two sides gave the structures before and after it. Those could stop at 0.05 eV/Å, so either may be a shelf and no true minimum.", "top_above_the_reactants_eV": {"covered": {"rev-vdW-DF2": 0.75, "r²SCAN+rVV10": 0.83, "optB88-vdW": 0.86, "RPBE": 0.9, "range": "0.15 eV, 18% of their mean size (0.11 eV without RPBE)"}}, "top_above_the_free_molecule_eV": {"covered": {"rev-vdW-DF2": -1.88, "r²SCAN+rVV10": -2.42, "optB88-vdW": -2.1, "RPBE": 2.44, "range": "4.86 eV, 220% of their mean size (0.54 eV without RPBE)", "signs": "differ, but only by RPBE's"}}, "entrance": "PET-MAD pressed the molecule through the layer onto the slab and lifted it off in several ways, and DFT relaxed only the highest point of the lowest one or two, with the height of its centre held and springs that keep its bonds from stretching far, which can raise it. A point whose layer then moved by over 0.8 Å is passed over, so the easiest way in may be lower. It lay 2.9 Å from the slab, and at -0.58 eV against the free molecule in rev-vdW-DF2. So no clear barrier over the gas was seen, but the potential may hide one further in.", "rates": {"about": "By transition-state theory, at kT/h over the highest in free energy of the top and the two sides, with no tunnelling, diffusion or count of equivalent paths. Where two fragments meet, a constant is per site, and is to be multiplied by both coverages. The adsorbate's atoms vibrate harmonically on a rigid slab, with imaginary modes and those under 50 cm⁻¹ raised to that, which understates the entropy of what is loosely bound. They leave out the layer's own vibrations and the entropy of its arrangements. The products apart have no energy here, so no rise to them is counted.", "°C": [200, 300, 400], "forward": {"rev-vdW-DF2_zero_point_change_to_the_top_eV": -0.17, "rev-vdW-DF2_prefactor_over_the_top_at_300_°C_per_s": "4.5e+12", "log10_rate_constant_per_s": {"rev-vdW-DF2": [6.4, 7.6, 8.4], "r²SCAN+rVV10": [5.6, 6.9, 7.8], "optB88-vdW": [5.2, 6.6, 7.5], "RPBE": [4.9, 6.3, 7.3], "range": [1.5, 1.3, 1.1], "range_without_RPBE": [1.2, 1.0, 0.9]}}, "from_the_gas": {"about": "Of an ideal gas that is trapped at every collision, and then either leaves or takes this step, on 15 sites a nm². It assumes a free way to where the path begins, which may be a ready hole in the layer, so the real chance may be orders of magnitude lower.", "collisions_per_site_and_s_at_10_Pa": [4500.0, 4100.0, 3700.0], "log10_chance_per_collision_if_the_way_in_is_free": {"rev-vdW-DF2": [0.0, 0.0, 0.0], "r²SCAN+rVV10": [0.0, 0.0, 0.0], "optB88-vdW": [0.0, 0.0, 0.0], "RPBE": [-35.8, -31.4, -28.3], "range": [35.8, 31.4, 28.3], "range_without_RPBE": [0.0, 0.0, 0.0]}}}, "in_rev-vdW-DF2": {"apart": {"Mo((CH3)3CN)2(N(CH3)2)2*": "Mo to 4 Mo; N to 2 Mo (×2); N to 1 Mo"}, "along_the_path": {"before": {"eV_against_the_top_on_the_structures_mesh": -0.74, "parting_C21–H24_Å": 1.11, "bonded": "Mo to 4 Mo; N to 2 Mo (×2); N to 1 Mo"}, "top": {"eV_against_the_top_on_the_structures_mesh": 0.0, "parting_C21–H24_Å": 1.57, "bonded": "Mo to 4 Mo; N to 2 Mo (×2); C to 1 Mo; H to 1 Mo; N to 1 Mo"}, "after": {"eV_against_the_top_on_the_structures_mesh": -0.97, "parting_C21–H24_Å": 2.99, "bonded": "Mo to 4 Mo; N to 2 Mo (×2); C to 1 Mo; C to 2 Mo; H to 3 Mo; N to 1 Mo"}}, "at_the_top": {"bonds_to_the_slab_Å": {"Mo1–Mo(s)": [2.51, 2.69, 2.99, 3.42], "N15–Mo(s)": [2.01, 2.21], "C21–Mo(s)": [2.32], "H24–Mo(s)": [1.84], "N29–Mo(s)": [2.05, 2.16], "N34–Mo(s)": [2.26]}, "own_bonds_Å": {"C2–C6": 1.53, "C6–C7": 1.54, "C6–C11": 1.54, "Mo1–N15": 2.19, "C6–N15": 1.51, "C16–C20": 1.53, "C20–C21": 1.54, "C20–C25": 1.53, "Mo1–N29": 2.1, "C20–N29": 1.51, "Mo1–N34": 2.24, "C30–N34": 1.47, "N34–C35": 1.47, "Mo1–N43": 1.97, "C39–N43": 1.45, "N43–C44": 1.46}, "bader_charge_e": -1.46, "bader_charges_e": {"Mo1": 1.28, "C2": 0.02, "C6": 0.32, "C7": 0.01, "C11": 0.01, "N15": -1.17, "C16": 0.02, "C20": 0.33, "C21": -0.28, "C25": 0.02, "N29": -1.17, "C30": 0.28, "N34": -1.1, "C35": 0.31, "C39": 0.33, "N43": -1.05, "C44": 0.32}, "work_function_eV": {"the_layer_alone": 4.84, "with_it": 4.04}, "wavenumbers_cm-1": "1137i 58 67 75 81 95 104 133 136 141 144 159 164 170 177 187 197 202 213 224 225 229 241 248 250 261 267 277 284 293 309 320 341 346 354 368 372 395 411 420 431 469 491 507 513 515 538 574 604 642 728 756 789 858 872 880 893 899 904 918 920 931 967 990 1002 1004 1014 1018 1048 1055 1056 1091 1096 1105 1122 1132 1136 1178 1187 1188 1201 1203 1218 1320 1336 1342 1346 1347 1363 1367 1374 1387 1388 1397 1401 1404 1408 1413 1416 1421 1422 1425 1428 1433 1435 1438 1441 1449 1453 1458 1459 1504 2674 2818 2853 2864 2869 2877 2917 2921 2922 2925 2932 2951 2955 2957 2961 2967 2983 2986 2989 3012 3013 3021 3022 3048 3054 3054 3062 3070 3080", "to_the_nearest_spectators_Å": ["H33–O(l) 2.20", "H41–O(l) 2.29", "H17–O(l) 2.32"], "structure_Å": "Mo1 0.00 0.00 1.71; C2 0.28 2.43 4.12; H3 0.91 1.57 4.40; H4 -0.75 2.08 4.02; H5 0.32 3.16 4.94; C6 0.78 3.06 2.82; C7 2.28 3.37 3.02; H8 2.68 3.97 2.17; H9 2.42 4.01 3.91; H10 2.89 2.46 3.13; C11 0.06 4.38 2.52; H12 -0.99 4.24 2.26; H13 0.12 5.06 3.38; H14 0.54 4.89 1.66; N15 0.62 2.10 1.66; C16 -3.14 2.72 2.83; H17 -3.21 3.25 1.88; H18 -4.04 2.94 3.42; H19 -2.28 3.11 3.38; C20 -3.06 1.20 2.61; C21 -4.32 0.77 1.84; H22 -5.17 1.46 1.95; H23 -4.69 -0.22 2.17; H24 -4.25 1.41 0.40; C25 -2.99 0.49 3.96; H26 -2.05 0.71 4.49; H27 -3.07 -0.60 3.85; H28 -3.82 0.82 4.60; N29 -1.95 0.78 1.69; C30 0.11 -3.15 1.97; H31 0.07 -3.35 3.06; H32 -0.19 -4.10 1.47; H33 1.14 -2.88 1.70; N34 -0.83 -2.08 1.60; C35 -2.09 -2.44 2.27; H36 -2.89 -1.72 2.04; H37 -2.44 -3.44 1.94; H38 -1.95 -2.48 3.37; C39 3.00 -0.21 2.71; H40 3.21 0.47 1.88; H41 3.57 -1.14 2.53; H42 3.36 0.24 3.65; N43 1.58 -0.49 2.78; C44 1.23 -1.13 4.04; H45 1.52 -0.49 4.90; H46 0.14 -1.31 4.12; H47 1.75 -2.10 4.16; Mo(s) -1.01 -1.60 -0.61; Mo(s) 1.24 -0.27 -0.66; Mo(s) -2.99 0.11 0.06; Mo(s) -0.85 1.70 0.07; Mo(s) 1.64 2.63 0.02; O(l) 2.18 -2.15 -0.09; O(l) 4.27 -3.08 1.52; O(l) -1.95 3.49 -0.06"}}, "notes": ["In RPBE the reactant lies above the free molecule at this structure, so barriers and rates from that state mean little there."], "doubts": ["Some of these results are doubtful; see the notes after them."], "notes_on_the_results": {"doubts": ["On PET-MAD 8 of 56 starts of Mo((CH3)3CN)2(N(CH3)2)2* broke up, so it may split where it reaches the slab, as most of those starts put it in a ready hole in the layer. Its state is only the lowest that stayed whole.", "In rev-vdW-DF2 3 of 7 starts of Mo((CH3)3CN)2(N(CH3)2)2* on the clean face didn't stay as they were. The lowest of those became Mo((CH3)3CN)2(N(CH3)2)* + N(CH3)2*, 1.67 eV below the given state, which may be short-lived."]}, "run_times": ["a search for a fragment's layers with the learned potential PET-MAD (139 atoms): 3,742 s on 16 vCPUs (AMD EPYC).", "anneals by molecular dynamics, and relaxations with a learned potential, and not DFT (112 atoms): 107 s on one shared H100.", "relaxations with a learned potential, and not DFT (112 atoms): 1 s on one shared H100.", "rev-vdW-DF2 relaxation of a slab in our DFT code, 5 runs (112 atoms): 113 to 342 s each on 16 vCPUs (AMD EPYC, Intel Xeon).", "rev-vdW-DF2 single point on a slab in our DFT code, with a search for lower electronic states, 4 runs (112 to 159 atoms): 52 to 1,603 s each on 16 vCPUs (AMD EPYC, Intel Xeon).", "a search for a fragment's poses with the learned potential PET-MAD (146 atoms): 4,624 s on 16 vCPUs (Intel Xeon).", "a search for a step's saddles with the learned potential PET-MAD, 3 runs (146 to 159 atoms): 906 to 3,076 s each on 16 vCPUs (AMD EPYC, Intel Xeon).", "a search for a fragment's poses among spectators with the learned potential PET-MAD (159 atoms): 2,274 s on 16 vCPUs (AMD EPYC).", "rev-vdW-DF2 search for a saddle and its ends in our DFT code, with the learned potential PET-MAD choosing the steps, 2 runs (159 atoms): 2,116 to 3,170 s each on 16 vCPUs (AMD EPYC, Intel Xeon).", "r²SCAN+rVV10 single point on a slab in our DFT code, with a search for lower electronic states, 2 runs (112 to 159 atoms): 297 to 417 s each on 16 vCPUs (AMD EPYC, Intel Xeon).", "optB88-vdW single point on a slab in our DFT code, with a search for lower electronic states, 2 runs (112 to 159 atoms): 99 to 109 s each on 16 vCPUs (AMD EPYC, Intel Xeon).", "RPBE single point on a slab in our DFT code, with a search for lower electronic states, 2 runs (112 to 159 atoms): 57 to 84 s each on 16 vCPUs (AMD EPYC).", "rev-vdW-DF2 force constants of an adsorbate by finite differences in our DFT code, 8 runs (159 atoms): 1,313 to 4,653 s each on 16 vCPUs (AMD EPYC, Intel Xeon)."]}